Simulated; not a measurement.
{"formula": "YPdBi", "space_group": "F-43m", "property": "Seebeck coefficient against doping and temperature", "of": {"carriers": "holes"}, "method": {"name": "Boltzmann equation at a constant relaxation time, on HSE06's bands with spin–orbit coupling, as our own script fitted them to its levels and r²SCAN's", "program": "The DFT code and BoltzTraP2 26.3.1", "known_error": "In our tests on five undoped semimetals at 300 K, it had the wrong sign in two, and missed the measured coefficients by 8 to 79 μV/K, while it gave another, Fe₂VAl, a false gap of about 1 eV. In later tests with the DFT code on ScAs and WSi₂, whose bands overlap by over 1 eV, it had the right signs, and missed their small coefficients by up to 7 μV/K. In our tests on 16 doped crystals with gaps under 1 eV in r²SCAN, it missed 66 measured coefficients by 20 μV/K in the median, and nine in ten by under 70."}, "notes": ["BoltzTraP2 interpolated the bands from 205 k-points that symmetry leaves distinct, and misses further points near the edges by about 1 meV.", "In an intermetallic compound of a transition metal, HSE06 can make the gap far too wide.", "Each mass is that of one parabolic band with as many holes and the same conductivity or Seebeck coefficient. Those are of the holes alone, and count the undoped crystal's own among them.", "While one sign of carrier conducts, the coefficient depends on how the relaxation time changes with energy, and not on its length. The second set of values has scattering in proportion to the density of states, which in doped crystals missed measurements by more, nearly always falling short, and sometimes had the wrong sign.", "Doping only moves the Fermi level in the static crystal's bands, which is crude at 10²¹ per cm³. Phonon drag and polarons are left out, and whether the crystal can be so doped or so heated isn't calculated.", "The remaining notes are on the crystal's structure and ground state.", "The ground state's two gaps alone don't show whether spin–orbit coupling has inverted the bands.", "Without spin–orbit coupling, the gap in r²SCAN of a compound of Pb, Bi or Po can be far wider than the real one, as it is in PbTe and Bi₂Te₃.", "With spin–orbit coupling a gap in r²SCAN is usually too narrow, unless the bands are inverted, so it needn't be nearer the real one than the gap without."], "caution": "Some of these results are doubtful; see the notes after them.", "structure": {"cell": {"a": 6.686}, "sites": [["Y", "4a", 0, 0, 0], ["Pd", "4c", 0.25, 0.25, 0.25], ["Bi", "4b", 0.5, 0.5, 0.5]], "relaxed_in": "r²SCAN", "starting_structure": "a calculated one from the Materials Project"}, "values": {"net_doping_per_cm3": [1e+18, 1e+19, 1e+20, 1e+21], "seebeck_coefficient_microvolt_per_K": {"300 K": [103, 160, 52, null], "600 K": [7, 61, 96, null], "900 K": [-15, 7, 104, null]}, "seebeck_coefficient_with_scattering_by_density_of_states_microvolt_per_K": {"300 K": [208, 122, 24, null], "600 K": [138, 130, 52, null], "900 K": [109, 107, 73, null]}, "conductivity_over_relaxation_time_1e18_per_ohm_m_s": {"300 K": [0.39, 1.2, 10, null], "600 K": [2.5, 2.8, 9.7, null], "900 K": [6.0, 6.2, 10, null]}, "undoped_seebeck_coefficient_microvolt_per_K": {"300 K": 50, "600 K": 0, "900 K": -17}, "undoped_seebeck_coefficient_with_scattering_by_density_of_states_microvolt_per_K": {"300 K": 219, "600 K": 138, "900 K": 109}, "undoped_conductivity_over_relaxation_time_1e18_per_ohm_m_s": {"300 K": 0.35, "600 K": 2.5, "900 K": 6.0}, "undoped_carriers_of_each_sign_per_cm3": {"300 K": 2e+18, "600 K": 1.5e+19, "900 K": 3.9e+19}, "fermi_level_below_the_valence_band_top_eV": {"300 K": [-0.01, 0.04, 0.2, null], "600 K": [0.02, 0.04, 0.19, null], "900 K": [0.05, 0.06, 0.17, null]}, "conductivity_mass_in_electron_masses": {"300 K": [0.23, 0.24, 0.28, null], "600 K": [0.26, 0.26, 0.29, null], "900 K": [0.29, 0.29, 0.31, null]}, "seebeck_mass_in_electron_masses": {"300 K": [0.34, 0.34, 0.38, null], "600 K": [0.36, 0.36, 0.38, null], "900 K": [0.38, 0.38, 0.4, null]}, "highest_power_factor_over_relaxation_time_1e10_W_per_m_K2_s": {"300 K": 3.5, "600 K": 8.9, "900 K": 15}, "doping_at_that_power_factor_per_cm3": {"300 K": 2e+19, "600 K": 1e+20, "900 K": 3e+20}, "seebeck_coefficient_at_that_power_factor_microvolt_per_K": {"300 K": 122, "600 K": 96, "900 K": 86}, "with_a_coefficient_of_at_least_100_microvolt_per_K": {"highest_power_factor_over_relaxation_time_1e10_W_per_m_K2_s": {"600 K": 8.9, "900 K": 15}, "doping_at_that_power_factor_per_cm3": {"600 K": 9e+19, "900 K": 2e+20}, "seebeck_coefficient_at_that_power_factor_microvolt_per_K": {"600 K": 101, "900 K": 100}}, "gap_of_these_bands_eV": 0.12}, "ground_state": {"method": "r²SCAN", "program": "dft", "energy_above_hull_meV_per_atom": 0, "magnetic_order": "none"}, "notes_on_the_results": {"notes": ["The bands are r²SCAN's, corrected by a fit to HSE06's own levels at 55 k-points. Near the edges the fit misses a point that is left out of it by about 3 meV, on average.", "The bands have a gap of 0.12 eV, against a gap of 0.06 eV in r²SCAN with spin–orbit coupling. A narrow gap or an overlap can change much with the method, and these results with it.", "Within 0.3 eV of their top, the valence bands have maxima at Γ (one valley, shared by 2 bands).", "The undoped crystal's own electrons and holes change the coefficient by 10 μV/K or more up to 10¹⁹ per cm³ at 300 K, up to 10¹⁹ at 600 K and up to 10²⁰ at 900 K, and the second set's often at heavier doping and lower temperature too. Those values, of which some even have their sign reversed, hang on the gap, and on giving electrons and holes the same relaxation time.", "The undoped values hang on the gap, and the coefficient above all on the assumption that electrons and holes have the same relaxation time. At 900 K the two sets disagree even in its sign, so the bands alone don't settle it.", "A null Seebeck coefficient at one doping is where the Fermi level would lie over 0.5 eV beyond the gap, which wasn't calculated.", "The highest power factor is sought among the dopings of 10¹⁷ to 10²¹ per cm³ that give the coefficient the carriers' own sign, and leave the Fermi level within 0.5 eV of the gap. At 600 and 900 K its coefficient is under 100 μV/K in size, so the carriers' own conduction of heat would leave a poor thermoelectric."]}, "run_times": {"this_property": ["r²SCAN+SOC single point with band energies, 7 runs (3 atoms, 6×6×6 k-mesh): from 9 s (bands at 5 k-points) to 23 s (bands at 87 k-points) on 4 vCPUs (AMD EPYC), summing to 1.7 min.", "Gaussian-process model of a hybrid's correction to the bands, 3 runs: 1 to 2 s each on 4 vCPUs (AMD EPYC), summing to 5 s.", "HSE06+SOC single point with band energies, 2 runs (3 atoms, 5×5×5 k-mesh, light settings): 62 s (bands at 25 k-points) and 97 s (bands at 20 k-points) on 16 vCPUs (AMD EPYC).", "BoltzTraP2, band interpolation and Boltzmann transport (3 atoms, 10 bands, 205 irreducible k-points): 14 s on 4 vCPUs (AMD EPYC).", "BoltzTraP2, band interpolation and search for valleys (3 atoms, 10 bands, 205 irreducible k-points): 17 s on 4 vCPUs (AMD EPYC).", "Together these used 52 vCPU-minutes."]}}